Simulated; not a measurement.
{"title": "Later ligand exchange, on amorphous SiO₂ with 4.1 OH per nm²: first ZnCl₂ binds at O–H and loses Cl as HCl; and in this step the grafted group loses Cl as HCl to another O–H", "sort": "later ligand exchange", "process": "Steps of this sort occur in a precursor's half-cycle of atomic layer deposition. These molecules and this surface are one of many combinations that were calculated for comparison, and need not be a working process.", "equation": "O–H* + O–ZnCl* → (O)₂Zn* + HCl", "notation": "A star marks what is bound to the surface. The atoms before a grafted atom count the surface's hydrogens that its ligands have taken, and it may be bonded to more.", "surface": "amorphous SiO₂ with 4.1 OH per nm², carrying the product of O–H* + ZnCl₂ → O–ZnCl* + HCl. Its Zn atom is bonded to one O and one OH of the face's own", "molecules": ["ZnCl₂, zinc dichloride", "HCl, hydrogen chloride"], "series": [{"series": "on several surfaces: first ZnCl₂ binds at X–H and loses Cl as HCl; and in this step the grafted group loses Cl as HCl to another X–H", "what_changes": "the surface", "here": "amorphous SiO₂ with 4.1 OH per nm²"}, {"series": "on amorphous SiO₂ with 4.1 OH per nm²: first ZnL₂ binds at O–H and loses L as HL; and in this step the grafted group loses L as HL to another O–H", "what_changes": "the ligand L", "here": "Cl"}], "method": {"slab": "The slab was cut from a glass that the learned potential PET-MAD-S 1.6 quenched from the melt, and that r²SCAN+rVV10 relaxed to zero stress. Its lower part is held, and the cut bonds there are capped with H or OH. That potential chose which silanols to condense, and annealed the top, and r²SCAN+rVV10 then chose among several forms. This is one patch of 1.5 nm² of one glass, whose sites differ from each other and from other patches'. It has strained small rings, and hollows about 5 Å deep. The first exchange was kept to silanols with another Si's within 3.2 Å, so that a second is in reach. For this record DFT relaxed all but the 34 held atoms of the slab's 102 (ZnSi₂₉H₁₁O₆₀Cl), in a periodic cell of 12.05 by 12.04 Å at 91° (1.45 nm²) that is 25 Å high.", "dft": "Plane-wave PAW DFT in our DFT code, with a cutoff of 540 eV (around which the plane waves fade out), the Γ point alone, Gaussian smearing of 0.01 eV and a dipole correction. Each gas is one molecule in a box, at the same cutoff. Structures were converged on r²SCAN+rVV10's own forces, to 0.03 eV/Å unless a doubt says otherwise, by our optimiser, in which a learned potential only chooses the next point. Each energy is then a single point with a search for lower electronic states, magnetic ones included. The values in HSE06-D3(BJ), rev-vdW-DF2, RPBE and ωB97M-V are such single points on r²SCAN+rVV10's structures, and not those methods' own minima or saddles. RPBE has no dispersion term, so can put a state that dispersion binds, as it does a large adsorbed molecule, far too high.", "search": "Paths were searched with the potential PET-MAD (PET-MAD-S 1.6, learned from r²SCAN without spin), with D3(BJ) added. From 4 choices of reacting atoms it relaxed 252 poses with the bonds half made, tried to climb from 41 of them to saddles, and drove the bonds from 20 other starts, and found 36 paths, repeats included. The choices were of these sorts: at an OH bonded to one Si and one Zn, with that group's own hydrogen; at an OH bonded to one Si, with that group's own hydrogen. A second learned potential made 140 further searches for saddles. The path that is given began as the second potential's proposal. 6 of the lowest paths were then tried in DFT. The record gives one that runs downhill from the gas if there is one, and otherwise the lowest, preferring those without side reactions. Each saddle has a negative curvature in DFT, and was followed down on both sides. A lower path, or another reaction altogether, may exist.", "zero_point_terms": "They are harmonic, from the vibrations of 8 atoms at and around the reacting bonds, with all the others held. Each is for r²SCAN+rVV10's own states, and needn't suit a method whose value is between others.", "warnings": "The optimiser's points go through the program's interface for dynamics, which can warn of a trajectory's energy whenever the search jumps to an unrelated structure. A real change of electronic state at a given structure shows against its single point, and is then listed as a doubt."}, "known_errors": ["This sort of step missed our check against measurements. Against 4 measured apparent activation energies, of silanes with silica's OH and of water with Al–CH₃, with zero-point terms added, r²SCAN+rVV10 was off by 0.27 eV on average (31% of their mean size), and too low in 2. On the same structures the error was 0.26 eV (30%) in HSE06-D3(BJ), 0.28 eV (33%) in rev-vdW-DF2, 0.48 eV (56%) in RPBE. Of 5 differences over 0.3 eV between those cases, r²SCAN+rVV10 had the right sign in 3, and was off by 0.45 eV (55%) on average. One reference was measured in supercritical CO₂, and one is our slope through two measured rates. No barrier of a metal precursor, or on a nitride, was checked. As a rough test of energies, one molecule's ligand exchanges in r²SCAN+rVV10 released this share of a whole cycle's measured heat, which includes the film's condensation: 72% for Al₂O₃.", "In 97 random steps of this kind, searched with one potential, a second search with twice the tries found a path more than 0.1 eV lower, or one with no barrier, in 16, where barriers averaged 0.9 eV. Three slower ones hadn't ended, and neither search can find a mechanism that wasn't among its routes.", "On our structures, mostly of non-metals, VASP's single points repeated 133 of r²SCAN+rVV10's barriers to 0.008 eV on average (1% of their mean size), and 159 reaction energies to 0.012 eV (1%). A finer k-mesh moved such values by under 0.01 eV on average (under 1%), and by 0.17 eV at most.", "Energies are electronic ones, extrapolated to no smearing, with no zero-point, thermal or entropy terms and no spin–orbit coupling. They hold for this slab and coverage, and the slab's size wasn't varied for this case."], "doubts": ["Some of these results are doubtful; see the notes after them."], "reacting_bonds": {"site_and_mechanism": "at an OH bonded to one Si, with that group's own hydrogen", "bonds_to_form": ["H93–Cl102", "Zn101–O92"], "bonds_to_break": ["O92–H93"], "bonds_free_to_break_or_stay": ["Zn101–Cl102"]}, "outcome": "One saddle was found on the path. The path's largest rise is from the surface before the step to the products apart.", "values": [{"quantity": "barrier", "definition": "The energy of the saddle less that of the surface before the step. The path itself starts 0.14 eV above the latter, and no barrier between those two was calculated.", "eV": {"r²SCAN+rVV10": 1.56, "HSE06-D3(BJ)": 1.67, "rev-vdW-DF2": 1.55, "RPBE": 1.72, "ωB97M-V": 1.51}, "agreement": "The slab's 4 methods with dispersion span 0.16 eV, or 10% of r²SCAN+rVV10's value.", "zero_point_term_to_add_eV": {"r²SCAN+rVV10": -0.1}}, {"quantity": "reverse barrier", "definition": "The energy of the saddle less that of the path's end.", "eV": {"r²SCAN+rVV10": 0.2, "HSE06-D3(BJ)": 0.18, "rev-vdW-DF2": 0.2, "RPBE": 0.14, "ωB97M-V": 0.12}, "agreement": "The slab's 4 methods with dispersion span 0.08 eV, or 40% of r²SCAN+rVV10's value.", "zero_point_term_to_add_eV": {"r²SCAN+rVV10": -0.02}}, {"quantity": "largest rise", "definition": "Each method's own largest rise from one state to a later one, between the reactants and the products, among the states that it calculated. In r²SCAN+rVV10 it's from the surface before the step to the products apart.", "eV": {"r²SCAN+rVV10": 1.97, "HSE06-D3(BJ)": 2.02, "rev-vdW-DF2": 1.87, "RPBE": 1.75, "ωB97M-V": 1.88}, "agreement": "The slab's 4 methods with dispersion span 0.15 eV, or 8% of r²SCAN+rVV10's value.", "zero_point_term_to_add_eV": {"r²SCAN+rVV10": -0.14}}, {"quantity": "reaction energy", "definition": "The energy of the products apart less that of the surface before the step. It's negative where the step releases energy. The surface after was relaxed from this path's end, and may not be in its lowest form.", "eV": {"r²SCAN+rVV10": 1.97, "HSE06-D3(BJ)": 2.02, "rev-vdW-DF2": 1.87, "RPBE": 1.75, "ωB97M-V": 1.88}, "agreement": "The slab's 4 methods with dispersion agree on the sign, and span 0.15 eV, or 8% of r²SCAN+rVV10's value. RPBE, without dispersion, has the same sign as r²SCAN+rVV10.", "zero_point_term_to_add_eV": {"r²SCAN+rVV10": -0.14}}, {"quantity": "reaction energy to the lowest product found", "definition": "The same equation's energy, to the lowest product of a separate search over sites and conformers, which a learned potential proposed and DFT relaxed. No path to that product was calculated. This case's series take this value. Its route or site, before it relaxed: at an OH bonded to one Si, with that group's own hydrogen. In it O92 is bonded to Si71 and Zn101; Zn101 is bonded to O96, O92 and O99.", "eV": {"HSE06-D3(BJ)": 1.89, "rev-vdW-DF2": 1.74, "RPBE": 1.63, "ωB97M-V": 1.75}}, {"quantity": "reaction energy before anything leaves", "definition": "The energy of the path's end less that of the surface before the step.", "eV": {"r²SCAN+rVV10": 1.36, "HSE06-D3(BJ)": 1.49, "rev-vdW-DF2": 1.35, "RPBE": 1.58, "ωB97M-V": 1.4}, "agreement": "The slab's 4 methods with dispersion agree on the sign, and span 0.14 eV, or 10% of r²SCAN+rVV10's value. RPBE, without dispersion, has the same sign as r²SCAN+rVV10.", "zero_point_term_to_add_eV": {"r²SCAN+rVV10": -0.09}}, {"quantity": "desorption energy of what leaves", "definition": "The energy of the products apart less that of the path's end. It includes the surface's relaxation afterwards, and no barrier to it was searched for.", "eV": {"r²SCAN+rVV10": 0.61, "HSE06-D3(BJ)": 0.53, "rev-vdW-DF2": 0.52, "RPBE": 0.18, "ωB97M-V": 0.48}, "agreement": "The slab's 4 methods with dispersion agree on the sign, and span 0.13 eV, or 21% of r²SCAN+rVV10's value. RPBE, without dispersion, has the same sign as r²SCAN+rVV10.", "zero_point_term_to_add_eV": {"r²SCAN+rVV10": -0.05}}], "rate_constants": {"about": "log₁₀ of rates in s⁻¹ over one saddle at one site, by harmonic transition-state theory. Each takes its method's energies, and r²SCAN+rVV10's quantum vibrations of the atoms that the zero-point terms cover, with those under 50 cm⁻¹ raised to that. The spread is that of the methods with dispersion. It isn't the whole error, since tunnelling, other paths, anharmonic motion and the other atoms' entropy are left out. None is given where a barrier is too low for the theory, or from a molecule that the method binds by under 3kT. They haven't been checked against measurements, and aren't rates of growth or etching.", "tables": [{"of": "From the surface before the step over the saddle. The products lie above this saddle, so the whole step can be far slower.", "rates": [{"celsius": 100, "log10_per_second": {"r²SCAN+rVV10": -6.6, "HSE06-D3(BJ)": -8.1, "rev-vdW-DF2": -6.5, "RPBE": -8.7, "ωB97M-V": -5.9}, "spread_in_decades": 2.2}, {"celsius": 200, "log10_per_second": {"r²SCAN+rVV10": -2.3, "HSE06-D3(BJ)": -3.5, "rev-vdW-DF2": -2.3, "RPBE": -4.0, "ωB97M-V": -1.8}, "spread_in_decades": 1.7}, {"celsius": 300, "log10_per_second": {"r²SCAN+rVV10": 0.4, "HSE06-D3(BJ)": -0.5, "rev-vdW-DF2": 0.5, "RPBE": -0.9, "ωB97M-V": 0.9}, "spread_in_decades": 1.4}, {"celsius": 400, "log10_per_second": {"r²SCAN+rVV10": 2.4, "HSE06-D3(BJ)": 1.6, "rev-vdW-DF2": 2.4, "RPBE": 1.2, "ωB97M-V": 2.8}, "spread_in_decades": 1.2}]}, {"of": "Backwards from the path's end over the saddle. The molecule can desorb instead, so this doesn't rank gases by how readily they react.", "rates": [{"celsius": 100, "log10_per_second": {"r²SCAN+rVV10": 10.8, "HSE06-D3(BJ)": 11.2, "rev-vdW-DF2": 10.8, "RPBE": 11.7, "ωB97M-V": null}}, {"celsius": 200, "log10_per_second": {"r²SCAN+rVV10": 11.5, "HSE06-D3(BJ)": 11.7, "rev-vdW-DF2": 11.5, "RPBE": null, "ωB97M-V": null}}, {"celsius": 300, "log10_per_second": {"r²SCAN+rVV10": 11.9, "HSE06-D3(BJ)": 12.1, "rev-vdW-DF2": 11.9, "RPBE": null, "ωB97M-V": null}}, {"celsius": 400, "log10_per_second": {"r²SCAN+rVV10": 12.2, "HSE06-D3(BJ)": null, "rev-vdW-DF2": 12.2, "RPBE": null, "ωB97M-V": null}}]}]}, "notes": ["The first search's path had its top at +1.56 eV from the surface before the step in r²SCAN+rVV10, and a saddle at which none of the step's bonds was clearly changing. So the search was repeated from another seed. That gave a path whose saddles and end reach +1.56 eV, and whose last energy, with any further reactions, is +1.97 eV. It was less sound or not clearly better, so this record gives the first. The first's last energy is +1.97 eV."], "states": {"about": "All of these are r²SCAN+rVV10's, unless a key names another method. An atom's number is its place in the cell, and a bonded neighbour is any atom within about 1.3 times the sum of the covalent radii, which at a saddle can be a mere contact. Energies count from the surface before the step, with any arriving gas far away. An imaginary wavenumber is from DFT's curvature along a direction that the optimiser's model gave, so its size is a lower limit. Stiff vibrations are the harmonic ones above 1300 cm⁻¹, of the atoms around the reacting bonds alone. A slab's gap and edges are those of the whole thin slab at its k-points, surface states and underside included, so they aren't the material's own. Where a molecule has no bound empty level, its LUMO is a state of its box. The dipole is the whole cell's, and is positive where its positive end is on top.", "in_order": [{"state": "the surface before the step", "is": "a minimum", "energy_eV": 0.0, "lengths_Å": {"H93–Cl102": 2.24, "Zn101–O92": 4.04, "O92–H93": 0.97, "Zn101–Cl102": 2.11}, "stiff_vibrations_per_cm": [3639, 3811], "bonded_neighbours_Å": {"O92": "H93 0.97, Si71 1.60", "H93": "O92 0.97", "Zn101": "O96 1.81, O99 2.17, Cl102 2.11", "Cl102": "Zn101 2.11"}, "bader_charges_e": {"O92": -1.47, "H93": 0.63, "Zn101": 1.29, "Cl102": -0.6}, "gap_eV": {"r²SCAN+rVV10": 5.79, "HSE06-D3(BJ)": 6.91}, "band_edges_from_the_vacuum_eV": {"r²SCAN+rVV10": {"highest_filled": -8.11, "lowest_empty": -2.32}, "HSE06-D3(BJ)": {"highest_filled": -8.98, "lowest_empty": -2.07}}, "dipole_e_Å": -0.65}, {"state": "the path's start", "is": "a minimum", "energy_eV": 0.14, "lengths_Å": {"H93–Cl102": 2.64, "Zn101–O92": 2.31, "O92–H93": 0.97, "Zn101–Cl102": 2.16}}, {"state": "the saddle", "is": "a saddle", "energy_eV": 1.56, "lengths_Å": {"H93–Cl102": 1.29, "Zn101–O92": 1.88, "O92–H93": 2.89, "Zn101–Cl102": 2.61}, "angles_deg": {"O92–H93–Cl102": 98, "Zn101–Cl102–H93": 82, "H93–O92–Zn101": 66, "Cl102–Zn101–O92": 94}, "imaginary_wavenumber_per_cm": 230, "stiff_vibrations_per_cm": [2891, 3819], "bonded_neighbours_Å": {"O92": "Si71 1.60, Zn101 1.88", "H93": "Cl102 1.29", "Zn101": "O96 1.85, O92 1.88, O99 2.08, Cl102 2.61", "Cl102": "H93 1.29, Zn101 2.61"}, "bader_charges_e": {"O92": -1.5, "H93": 0.34, "Zn101": 1.34, "Cl102": -0.29}, "gap_eV": {"r²SCAN+rVV10": 5.34, "HSE06-D3(BJ)": 6.37}, "dipole_e_Å": 0.1}, {"state": "the path's end", "is": "a minimum", "energy_eV": 1.36, "lengths_Å": {"H93–Cl102": 1.37, "Zn101–O92": 1.88, "O92–H93": 3.57, "Zn101–Cl102": 2.47}, "stiff_vibrations_per_cm": [1891, 3826], "bonded_neighbours_Å": {"O92": "Si71 1.59, Zn101 1.88", "H93": "Cl102 1.37", "Zn101": "O92 1.88, O96 1.89, O99 2.10, Cl102 2.47", "Cl102": "H93 1.37, Zn101 2.47"}, "bader_charges_e": {"O92": -1.5, "H93": 0.46, "Zn101": 1.34, "Cl102": -0.45}, "gap_eV": {"r²SCAN+rVV10": 5.36, "HSE06-D3(BJ)": 6.4}, "dipole_e_Å": -0.1}, {"state": "the surface after the step", "is": "a minimum", "lengths_Å": {"Zn101–O92": 1.86}, "stiff_vibrations_per_cm": [3814], "bonded_neighbours_Å": {"O92": "Si71 1.61, Zn101 1.86", "Zn101": "O96 1.83, O92 1.86, O99 2.08"}, "bader_charges_e": {"O92": -1.48, "Zn101": 1.34}, "gap_eV": {"r²SCAN+rVV10": 5.17, "HSE06-D3(BJ)": 6.27}, "band_edges_from_the_vacuum_eV": {"r²SCAN+rVV10": {"highest_filled": -7.2, "lowest_empty": -2.03}, "HSE06-D3(BJ)": {"highest_filled": -8.09, "lowest_empty": -1.82}}, "dipole_e_Å": -0.09}, {"state": "the leaving gas", "is": "a molecule of HCl", "lengths_Å": {"H93–Cl102": 1.28}, "stiff_vibrations_per_cm": [2970], "bonded_neighbours_Å": {"H93": "Cl102 1.28", "Cl102": "H93 1.28"}, "bader_charges_e": {"H93": 0.29, "Cl102": -0.29}, "homo_lumo_gap_eV": {"r²SCAN+rVV10": 7.77, "HSE06-D3(BJ)": 8.29}}]}, "structures": {"about": "Positions in Å of the reacting groups and the atoms that hold them, with the vacuum along +z. The slab is periodic in its plane, so two bonded atoms may be printed a cell apart. The minima and saddles are r²SCAN+rVV10's.", "the path's start": "Si71 10.26 0.82 14.46; O92 11.15 1.39 15.73; H93 10.95 1.09 16.62; O96 9.41 4.16 14.54; O99 11.67 5.18 15.85; Zn101 10.34 3.54 16.00; Cl102 9.86 3.02 18.04", "the saddle": "Si71 10.30 0.88 14.55; O92 11.04 1.51 15.83; H93 9.22 2.49 17.84; O96 9.30 4.11 14.63; O99 11.73 5.11 15.76; Zn101 10.63 3.34 15.66; Cl102 9.83 3.58 18.13", "the path's end": "Si71 10.33 0.91 14.56; O92 11.08 1.53 15.82; H93 8.25 3.29 17.09; O96 9.20 4.08 14.70; O99 11.69 5.09 15.79; Zn101 10.53 3.34 15.80; Cl102 9.30 3.61 17.91"}, "notes_on_the_results": {"doubts": ["Another proposed path, which might be lower, came to nothing in DFT. It reacted in another way first.", "At the saddle none of the step's own bonds is clearly forming or breaking: each is either well beyond a bond's length or little changed by the unstable mode, in which H93 moves most. So it's either a very loose saddle or that of another motion on the way, such as a group's turning. Values that rest on it are this path's, and a better path may lie lower.", "The step draws O96 and O92, which are to hold Zn101, from 5.4 to 3.4 Å apart. Its energies include any strain of that, and may be far lower at a closer pair."]}, "run_times": ["search for the lowest product with the learned potential PET-MAD and D3(BJ), 2 runs (102 to 104 atoms): 783 to 864 s each on 16 vCPUs (AMD EPYC).", "first guesses at the step's saddles with the learned potential PET-MAD and D3(BJ), 3 runs (102 to 104 atoms): 360 to 631 s each on 16 vCPUs (AMD EPYC, Intel Xeon).", "relaxations with a learned potential, and not DFT, 2 runs (100 to 102 atoms): 18 to 55 s each on one shared H100.", "checks of the proposed structures with the learned potential PET-MAD and D3(BJ), 4 runs (102 to 104 atoms): 37 to 188 s each on 8 vCPUs (AMD EPYC, Intel Xeon).", "r²SCAN+rVV10 relaxation in our DFT code, with the learned potential PET-MAD choosing the steps, 12 runs (100 to 102 atoms): 42 to 95 s each on 16 vCPUs (AMD EPYC, Intel Xeon).", "r²SCAN+rVV10 single point in our DFT code, with a search for lower electronic states, 19 runs (100 to 102 atoms): 40 to 229 s each on 16 vCPUs (AMD EPYC, Intel Xeon).", "r²SCAN+rVV10 relaxation of a molecule in our DFT code, with the learned potential PET-MAD choosing the steps, 3 runs (2 to 3 atoms): 18 to 41 s each on 8 vCPUs (AMD EPYC, Intel Xeon).", "r²SCAN+rVV10 single point of a molecule in our DFT code, with a search for lower electronic states, 3 runs (2 to 3 atoms): 21 to 30 s each on 8 vCPUs (AMD EPYC, AMD EPYC 9755).", "search for the step's paths with the learned potential PET-MAD and D3(BJ), 2 runs (102 atoms): 4,012 to 5,116 s each on 16 vCPUs (AMD EPYC).", "searches for saddles and their ends with a learned potential, and not DFT, 6 runs (102 atoms): 30 to 142 s each on one shared H100.", "turning groups about their bonds, with no energies, 2 runs: 3 s each on 4 vCPUs (AMD EPYC, Intel Xeon).", "r²SCAN+rVV10 search for saddles and their ends in our DFT code, with the learned potential PET-MAD choosing the steps, 2 runs (102 atoms): 2,082 to 2,142 s each on 16 vCPUs (AMD EPYC).", "rev-vdW-DF2 single point in our DFT code, with a search for lower electronic states, 2 runs (100 to 102 atoms): 51 to 92 s each on 16 vCPUs (AMD EPYC, Intel Xeon).", "RPBE single point in our DFT code, with a search for lower electronic states, 2 runs (100 to 102 atoms): 19 to 37 s each on 16 vCPUs (AMD EPYC).", "HSE06-D3(BJ) single point in our DFT code, with a search for lower electronic states, 2 runs (100 to 102 atoms): 13 to 16 s each on one H100.", "ωB97M-V single point in our DFT code, with a search for lower electronic states, 2 runs (100 to 102 atoms): 23 to 28 s each on one H100.", "rev-vdW-DF2 single point of a molecule in our DFT code, with a search for lower electronic states, 2 runs (2 atoms): 13 to 16 s each on 8 vCPUs (AMD EPYC).", "RPBE single point of a molecule in our DFT code, with a search for lower electronic states, 2 runs (2 atoms): 7 to 8 s each on 8 vCPUs (AMD EPYC, AMD EPYC 9755).", "HSE06-D3(BJ) single point of a molecule in our DFT code, with a search for lower electronic states, 2 runs (2 atoms): 12 to 14 s each on 8 vCPUs (AMD EPYC, AMD EPYC 9755).", "ωB97M-V single point of a molecule in our DFT code, with a search for lower electronic states, 2 runs (2 atoms): 37 to 47 s each on 8 vCPUs (AMD EPYC, AMD EPYC 9755).", "rev-vdW-DF2 single points on 3 structures in our DFT code, with a search for lower electronic states, 2 runs (102 atoms): 116 to 215 s each on 16 vCPUs (AMD EPYC, Intel Xeon).", "RPBE single points on 3 structures in our DFT code, with a search for lower electronic states, 2 runs (102 atoms): 63 to 79 s each on 16 vCPUs (AMD EPYC, Intel Xeon).", "HSE06-D3(BJ) single points on 3 structures in our DFT code, with a search for lower electronic states, 2 runs (102 atoms): 40 to 41 s each on one H100.", "ωB97M-V single points on 3 structures in our DFT code, with a search for lower electronic states, 2 runs (102 atoms): 69 s each on one H100.", "r²SCAN+rVV10 force constants by finite differences in our DFT code, 7 runs (100 to 102 atoms): 267 to 496 s each on 16 vCPUs (AMD EPYC, Intel Xeon).", "r²SCAN+rVV10 force constants by finite differences in our DFT code, 2 runs (2 atoms): 35 to 89 s each on 8 vCPUs (AMD EPYC 9755, Intel Xeon)."]}